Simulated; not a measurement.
{"formula": "Ti2Rh2SbAs", "space_group": "Pm", "property": "point defect", "of": {"defect": "P on As's site", "site": ["As", "1a", 0.2455, 0, 0.2447]}, "method": {"name": "HSE06 supercell at one k-point, with the atoms held where r²SCAN left them after a search in PBEsol, and corrected for its size", "program": "VASP 6.6.1, with our DFT code for the band gap and the permittivities, and pydefect 0.10.1 for the correction"}, "notes": ["An electron that might trap itself beside it wasn't sought. Only the nearest neighbours are listed, so longer bonds may be left out."], "caution": "The crystal's structure or ground state is in some doubt; see the notes after the results.", "structure": {"cell": {"a": 10.365, "b": 4.228, "c": 10.377, "beta": 109.5}, "sites": [["Ti", "1a", 0, 0, 0], ["Ti", "1a", 0.242, 0, 0.7521], ["Ti", "1a", 0.4932, 0, 0.4865], ["Ti", "1a", 0.7484, 0, 0.2462], ["Ti", "1b", 0.1203, 0.5, 0.363], ["Ti", "1b", 0.3678, 0.5, 0.1224], ["Ti", "1b", 0.6268, 0.5, 0.8768], ["Ti", "1b", 0.8684, 0.5, 0.6208], ["Rh", "1a", 0.2417, 0, 0.9986], ["Rh", "1a", 0.4967, 0, 0.7472], ["Rh", "1a", 0.7386, 0, 0.4892], ["Rh", "1a", 0.9984, 0, 0.2416], ["Rh", "1b", 0.1186, 0.5, 0.6287], ["Rh", "1b", 0.3684, 0.5, 0.3623], ["Rh", "1b", 0.6286, 0.5, 0.1279], ["Rh", "1b", 0.8779, 0.5, 0.8781], ["Sb", "1a", 0.4963, 0, 0.9988], ["Sb", "1a", 0.7474, 0, 0.7461], ["Sb", "1a", 0.9955, 0, 0.4949], ["Sb", "1b", 0.3691, 0.5, 0.6189], ["As", "1a", 0.2455, 0, 0.2447], ["As", "1b", 0.1212, 0.5, 0.8745], ["As", "1b", 0.6196, 0.5, 0.3692], ["As", "1b", 0.8733, 0.5, 0.1222]], "relaxed_in": "r²SCAN", "starting_structure": "a calculated one from the Open Quantum Materials Database"}, "values": {"host_band_gap_eV": 1.5, "stable_charges": [0], "transition_levels": []}, "ground_state": {"method": "r²SCAN", "program": "our DFT code", "energy_above_hull_meV_per_atom": 18, "magnetic_order": "none"}, "notes_on_the_results": {"notes": ["Charges from +2 to −2 were calculated, in a supercell of 72 atoms whose images lie 10.4 Å apart. There, at one mean-value k-point, away from Γ, VASP relaxed 17 defect structures with PBEsol, and then, with r²SCAN, the best at each charge that the defect held. A relaxation stops, often at its first step in the second functional, once it is predicted to gain under 4 meV more in the first or 8 meV in the second, and that gain is counted. One that runs out of steps may have up to 50 meV left. The size correction (after Kumagai and Oba) uses a static permittivity of 25 to 26 by axis. Of three sites it is on the one that is lowest at a charge of 0, by 0.03 and 0.04 eV in PBEsol. Its other charges were started only there, and on another site its levels may differ. Of the four sites that As has, only three were calculated.", "VASP then ran HSE06 on one of the defect's structures and on the perfect cell, with the atoms held. Those are the states that were stable in r²SCAN or might become so, and the hybrid hasn't tested any other charge. The valence-band top is the perfect cell's highest level, moved by r²SCAN's step from its k-point to the true top, and the gap of 1.5 eV is HSE06's by our DFT code. These values leave out spin–orbit coupling, which narrows the ground state's gap by 0.04 eV.", "The defect is neutral at every Fermi level, with no level found in the gap. No positive state was found to be stable in the gap. No negative state was found to be stable in the gap.", "Counting from the valence-band top, the study from r²SCAN's energies, in the same gap, has no level in the gap.", "At a charge of 0, it has 4 Rh at 2.49 Å and 6 Ti at 2.91 to 2.94 Å, where As had 4 Rh at 2.55 Å and 6 Ti at 2.93 to 2.96 Å.", "The remaining notes are on the crystal's structure and ground state.", "Without spin–orbit coupling, a narrow gap in r²SCAN of a compound of Sb, Te, Hg or Tl can be too wide as well as too narrow."], "on_the_method": {"known_error": "This sort of defect wasn't checked systematically, but donors' levels deeper than 0.1 eV were 0.3 eV from measured ones on average, and anion vacancies' 0.5 eV."}}, "run_times": {"this_property": ["Our DFT code, r²SCAN single point (24 atoms, 24 k-points): 48 s on 4 vCPUs (Intel Xeon).", "Our DFT code, HSE06 single point with band energies (24 atoms, 48 k-points, bands at 3 k-points): 10 min on 32 vCPUs (Intel Xeon).", "Our DFT code, r²SCAN single point with band energies (24 atoms, 48 k-points, bands at 4 k-points): 10 s on 16 vCPUs (AMD EPYC).", "Our DFT code, r²SCAN DFPT Γ-point phonons, permittivity and Born charges with their ground state (24 atoms, 60 k-points, further k-points of its own for the field's response): 14 min on 16 vCPUs (Intel Xeon).", "pydefect, finite-size charge corrections, 12 runs: 2 to 3 s each on 4 vCPUs (Intel Xeon), summing to 27 s.", "Its runs, timed or not, include those on the perfect crystal, and the semilocal search for the defect's structures."]}}